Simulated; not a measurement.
{"formula": "P2O3", "space_group": "P2_1/c", "property": "refractive index and optical absorption", "method": {"name": "r²SCAN+rVV10 by independent particles, moved to HSE06's gap, without excitons, local fields, phonons or spin–orbit coupling", "program": "dft", "known_error": "In our tests on 54 crystals with direct gaps over 1.2 eV, it missed the refractive index measured below the gap by 3% on average, while Abbe numbers were about a quarter too high, and absorption near the edge was often only half the measured."}, "notes": ["Local fields would lower the index and the absorption most for light polarised perpendicular to its layers. In our tests on four layered semiconductors, that index less the one within the layers was 0.2 to 0.6 too high, so a large birefringence may be half the real one, and a small one many times too small or of the wrong sign.", "Coordinates of k are in the reciprocal axes of the conventional cell.", "The remaining notes are on the crystal's structure and ground state.", "The gap in r²SCAN+rVV10 is typically 20 to 30% too narrow, by our tests."], "values": {"refractive_index_at_long_wavelengths": 1.81, "electronic_permittivity": 3.29, "refractive_index_at_589_nm": 1.85, "refractive_index_at_589_nm_by_polarisation": {"nearly perpendicular to the ab plane": 1.77, "along b": 1.87, "at 6° from a": 1.91}, "birefringence_at_long_wavelengths": 0.128, "birefringence_at_589_nm": 0.145, "abbe_number": 30, "onset_of_direct_absorption_at_1_per_μm_eV": 4.91, "onset_above_band_gap_eV": 0.15, "onset_of_direct_absorption_at_10_per_μm_eV": 5.14, "direct_absorption_at_589_nm_per_μm": 0, "efficiency_of_an_ideal_solar_cell_0.5_μm_thick_by_direct_absorption_percent": 0.0}, "structure": {"cell": {"a": 7.498, "b": 4.388, "c": 9.955, "beta": 116.11}, "sites": [["P", "4e", 0.017, 0.2131, 0.8609], ["P", "4e", 0.3947, 0.5438, 0.2886], ["O", "4e", 0.0904, 0.0028, 0.2922], ["O", "4e", 0.1889, 0.6554, 0.1433], ["O", "4e", 0.4723, 0.1511, 0.6823]], "relaxed_in": "r²SCAN+rVV10", "starting_structure": "a guess, made by putting other elements into another crystal's structure, and relaxing or resizing it with learned potentials"}, "ground_state": {"method": "r²SCAN+rVV10", "program": "dft", "energy_above_hull_meV_per_atom": 167, "magnetic_order": "none"}, "notes_on_the_results": {"notes": ["Every transition is moved up by 0.97 eV, which makes the least direct gap 4.88 eV, as in HSE06. The band gap in HSE06 is 4.76 eV, and without phonons nothing is absorbed between the two.", "The transition across r²SCAN+rVV10's least direct gap, at a point near k = (0.38, 0.01, 0.26), is weak: its Kane energy 2|p|²/m is 0.31 eV, as a mean over polarisations. The first transition at that point whose mean Kane energy is 1 eV or more lies 0.63 eV higher.", "Some polarisation reaches 1 per μm at 4.88 eV, and at 5.07 eV all of them do, a spread of 0.18 eV. The first polarisation lies at 13° from a and the last perpendicular to the ab plane, 76° apart.", "Up to 12 eV, the mean ε₂, smoothed by 0.1 eV, has peaks of 4.0 at 6.4 eV, 3.0 at 7.8 eV and 2.8 at 8.5 eV.", "The onsets share the error of HSE06's gap. In our tests on crystals other than halides to which it gave 4 to 6 eV, HSE06 missed 14 measured band gaps by 0.4 eV on average, nearly always too narrow, and 28 edges of absorption by as much, either way.", "The remaining notes are on the crystal's structure and ground state.", "The crystal's relaxation began in space group P2_1/c with 40 atoms in the primitive cell, and ended within 0.03 Å of a smaller cell in that group."]}, "run_times": {"this_property": ["HSE06 single point with band energies (20 atoms, 30 k-points, bands at 6 k-points): 9 s on 16 vCPUs (AMD EPYC).", "r²SCAN+rVV10 single point with independent-particle optics (20 atoms, 60 k-points, 30-point k-mesh for the optics, 119 bands, k·p interpolation between the k-points): 71 s on 4 vCPUs (Intel Xeon).", "r²SCAN+rVV10 single point with independent-particle optics (20 atoms, 60 k-points, 1 k-point for the optics, 36 empty bands): 15 s on 16 vCPUs (Intel Xeon).", "Together these used 11 vCPU-minutes."]}}